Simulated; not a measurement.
{"formula": "Al2SiO4F2", "space_group": "Pnma", "property": "surface energy and band edges", "of": {"face": "(1 1 0)", "termination": "half a plane of O, with Al at 0.25 Å, O at 0.46 Å, O at 0.59 Å, SiF2 at 1.13 Å, AlO at 1.28 Å, AlO at 1.69 Å, SiF2 at 1.83 Å, O at 2.38 Å, O at 2.51 Å, Al at 2.71 Å, 2 O at 3.00 Å and Al at 3.29 Å beneath it as cut"}, "method": {"name": "r²SCAN on a slab, with HSE06 for the band edges that are marked so", "program": "dft", "known_error": "In our tests on ten faces, ionisation energies were on average 0.4 eV off in HSE06 and 0.8 in r²SCAN, and up to 1.1 and 1.7 too low (MgO), and seven faces' affinities 0.3 and 0.4 eV off on average, and up to 0.9 and 1.2; the surface energy is untested."}, "notes": ["The band edges are the crystal's own, and leave out the face's states in the gap.", "The cut leaves half of one plane on each side, and a face that ends in a whole plane can have very different values.", "The cut breaks 14.1 Al–O (1.89 to 1.90 Å) bonds per nm², for the two new faces together.", "The slab is bare and stoichiometric. A learned potential (PET-OMat) chose its cut and starting positions, from which r²SCAN relaxed it, with its middle held. A reconstruction may have been missed.", "The remaining notes are on the crystal's structure and ground state.", "The gap in r²SCAN is typically 20 to 30% too narrow, by our tests."], "caution": "Some of these results are doubtful; see the notes after them.", "structure": {"cell": {"a": 8.796, "b": 8.392, "c": 4.652}, "sites": [["Al", "8d", 0.1306, 0.0829, 0.0966], ["Si", "4c", 0.4402, 0.25, 0.8976], ["O", "4c", 0.0317, 0.25, 0.296], ["O", "4c", 0.2559, 0.25, 0.9578], ["O", "8d", 0.0108, 0.5922, 0.2107], ["F", "8d", 0.2476, 0.5569, 0.9023]], "relaxed_in": "r²SCAN", "starting_structure": "a measured one from the Crystallography Open Database", "slab": {"atoms": 108, "thickness_A": 18.2, "surface_cell": {"a": 4.65, "b": 12.16, "gamma": 90.0}}}, "values": {"surface_energy_J_per_m2": 1.31, "ionisation_energy_eV": 8.13, "electron_affinity_eV": 1.2, "ionisation_energy_hse06_eV": 9.01, "electron_affinity_hse06_eV": 0.93, "gap_at_face_eV": 5.55, "filled_surface_states_above_valence_top_eV": 0.66, "empty_surface_states_below_conduction_bottom_eV": 0.73, "tensile_surface_stress_averaged_over_directions_N_per_m": 1.0, "outer_atoms_move_out_from_slab_middle_A": {"O": -0.16}}, "ground_state": {"method": "r²SCAN", "program": "dft", "energy_above_hull_meV_per_atom": 0, "magnetic_order": "none"}, "notes_on_the_results": {"notes": ["The gap is wider than any in our tests, so the band edges may be off by more than in those."]}, "run_times": {"this_property": ["The learned potential PET-OMat, first guess at the structure, which DFT may not use (36 atoms): 12 s on 4 vCPUs (AMD EPYC).", "The learned potential PET-OMat, screening and relaxations of candidate slabs, 4 runs: from 2.6 min (at most 128 atoms, 1 face) to 12 min (at most 200 atoms, 6 faces) on 16 vCPUs, summing to 29 min.", "r²SCAN relaxation in a fixed cell, 8 runs (8 k-points, cell with vacuum): from 19 s (72 atoms, 5 steps) to 61 s (108 atoms, 5 steps) on 16 vCPUs (Intel Xeon), summing to 5.0 min.", "r²SCAN single point, 12 runs (cell with vacuum): from 11 s (72 atoms, 6 k-points) to 64 s (108 atoms, 15 k-points) on 16 vCPUs (Intel Xeon), summing to 6.3 min.", "r²SCAN single point, 3 runs (36 atoms): from 15 s (40 k-points) to 16 s (45 k-points) on 4 vCPUs (Intel Xeon), summing to 47 s.", "r²SCAN single point with band energies, 4 runs (108 atoms, bands at 22 k-points, cell with vacuum): from 58 s to 2.6 min (both of those: 15 k-points) on 16 vCPUs (Intel Xeon), summing to 6.0 min.", "r²SCAN single point with band energies, 2 runs (36 atoms, bands at 1 k-point): 14 s (16 k-points) and 17 s (45 k-points) on 4 vCPUs (Intel Xeon).", "HSE06 single point, 5 runs: from 10 s (36 atoms, 16 k-points) to 69 s (72 atoms, 6 k-points, cell with vacuum) on 16 vCPUs (Intel Xeon), summing to 4.2 min.", "Together these used 14 vCPU-hours.", "These runs were for 4 cuts of its faces together."]}}